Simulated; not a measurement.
{"formula": "LiBi3O4At2", "space_group": "Amm2", "property": "spin–orbit splittings at the band edges", "method": {"name": "r²SCAN with spin–orbit coupling", "program": "dft", "known_error": "In our tests on 11 semiconductors with no atom heavier than tellurium, r²SCAN's split-off energies were typically 5% under the measured ones (in Carrier and Wei, arXiv:cond-mat/0403409), while its gaps are usually too narrow, and its spin splittings have had only one test against measurement (Sakano et al., arXiv:1205.3005)."}, "notes": ["The bands, and so the gap, were made self-consistent with spin–orbit coupling, with no atom moved.", "Coordinates of k are in the reciprocal axes of the conventional cell.", "The remaining notes are on the crystal's structure and ground state.", "Nearly all the compounds of At from which the hull is built are copies of like elements' compounds, so a missing competing phase is likelier than usual.", "Spin–orbit coupling, left out unless a result names it, is strong in At. In our r²SCAN tests it raised four astatides' formation energies by 0.2 eV per At atom, lowered KAtF₄'s by as much, and narrowed the astatides' gaps by up to 0.9 eV.", "The ground state's two gaps alone don't show whether spin–orbit coupling has inverted the bands.", "The gap in r²SCAN is typically 20 to 30% too narrow, by our tests.", "With spin–orbit coupling a gap in r²SCAN is usually too narrow, unless the bands are inverted, so it needn't be nearer the real one than the gap without."], "caution": "Some of these results are doubtful; see the notes after them.", "values": {"r²SCAN_gap_without_the_coupling_eV": 1.45, "r²SCAN_gap_with_the_coupling_eV": 0.65, "valence_top_at": "near k = (0.5, 0.49, 0.01)", "conduction_bottom_at": "near k = (0, 0.05, 1)", "valence_spin_splitting_meV": 23, "conduction_spin_splitting_meV": 260, "conduction_spin_splitting_coefficient_α_eV_Å": 2.4}, "structure": {"cell": {"a": 5.63, "b": 5.639, "c": 13.755}, "sites": [["Li", "2a", 0, 0, 0], ["Bi", "2a", 0, 0, 0.3775], ["Bi", "2b", 0.5, 0, 0.5401], ["Bi", "2b", 0.5, 0, 0.8797], ["O", "8f", 0.2539, 0.2453, 0.4585], ["At", "2a", 0, 0, 0.7183], ["At", "2b", 0.5, 0, 0.2076]], "relaxed_in": "r²SCAN", "starting_structure": "a guess, made by putting other elements into another crystal's structure, with its cell estimated from like compounds, by learned potentials and a fit to DFT's volumes"}, "ground_state": {"method": "r²SCAN", "program": "dft", "energy_above_hull_meV_per_atom": 0, "magnetic_order": "none"}, "notes_on_the_results": {"notes": ["In so narrow a gap the coupling may have inverted the bands, which this calculation doesn't check.", "Without the coupling, neither edge is a threefold level that lies clear of the other bands, so no split-off energy is given.", "Spins at the valence edge: the band's two branches lie 23 meV apart, with their spins along [1 0 0]. The edge is a valley away from the k-points at which time reversal makes them meet, so it has no linear coefficient. Of such points the band comes nearest to the edge at the zone-boundary point k = (0.5, 0.5, 0.5), 11 meV lower, near which its branches part by 2αk, with α of 0.30 eV Å along [1 0 0], 0.15 roughly along [0 3 1], and next to nothing at right angles to both.", "Spins at the conduction edge: the band's two branches lie 264 meV apart. The edge lies 0.061 Å⁻¹ from the zone-boundary point k = (0, 0, 1), where time reversal makes them meet, and 71 meV lower than the band there. Near that point they part by 2αk, with a linear coefficient α of 2.40 eV Å across [0 0 1] and next to nothing along it. The spins circle round the point at right angles to k, in Rashba's pattern. Their component along any one axis makes up at most 64% of their squared length, with each direction of k weighted by its splitting squared. But the spin–orbit field that splits the branches keeps less to one axis than the spins do, since they follow it more fully along some axes than along others. The field's share, which is the largest α² over the sum of α² along α's three principal axes, is 51%, and counts as the overall share. Rashba's pattern makes up 98% of the spins' squared length, with the same weights."]}, "run_times": {"this_property": ["r²SCAN+SOC single point with band energies (10 atoms, 48 k-points, with a search for the band edges over many further k-points): 4.9 min on 16 vCPUs (Intel Xeon)."]}}